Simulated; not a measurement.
{"formula": "Li2GeO3", "space_group": "Cmc2_1", "property": "point defect", "of": {"defect": "Li vacancy"}, "method": {"name": "HSE06 supercell at one k-point, with the atoms held where r²SCAN left them after a search in PBEsol, and corrected for its size", "program": "VASP 6.6.1, with our DFT code for the band gap and the permittivities, and pydefect 0.10.1 for the correction", "known_error": "This sort of defect wasn't checked systematically, but donors' levels deeper than 0.1 eV were 0.3 eV from measured ones on average, and anion vacancies' 0.5 eV; it binds localised holes less deeply than our study in r²SCAN, by up to 2 eV in the widest gaps."}, "notes": ["Charges from +3 to −1 were calculated, in a supercell of 72 atoms whose images lie 9.6 Å apart. There, at one mean-value k-point, away from Γ, VASP relaxed 15 defect structures with PBEsol, and then, with r²SCAN, the best at each charge that the defect held. A relaxation stops, often at its first step in the second functional, once it is predicted to gain under 4 meV more in the first or 8 meV in the second, and that gain is counted. One that runs out of steps may have up to 50 meV left. The size correction (after Kumagai and Oba) uses a static permittivity of 5.8 to 7.5 by axis.", "Only the nearest neighbours are listed, so longer bonds may be left out.", "The remaining notes are on the crystal's structure and ground state.", "The gap in r²SCAN is typically 20 to 30% too narrow, by our tests."], "caution": "Some of these results are doubtful; see the notes after them.", "values": {"host_band_gap_eV": 5.67, "stable_charges": [1, 0, -1], "further_charges_may_be_stable": true, "transition_levels": [{"charges": "+1/0", "above_valence_band_eV": 0.89, "below_conduction_band_eV": 4.78}, {"charges": "0/-1", "above_valence_band_eV": 1.38, "below_conduction_band_eV": 4.29}]}, "structure": {"cell": {"a": 9.583, "b": 5.449, "c": 4.852}, "sites": [["Li", "8b", 0.1755, 0.158, 0], ["Ge", "4a", 0, 0.3209, 0.4912], ["O", "4a", 0, 0.3655, 0.8621], ["O", "8b", 0.1532, 0.1813, 0.3974]], "relaxed_in": "r²SCAN", "starting_structure": "a measured one from the Crystallography Open Database"}, "ground_state": {"method": "r²SCAN", "program": "our DFT code", "energy_above_hull_meV_per_atom": 5, "magnetic_order": "none"}, "notes_on_the_results": {"notes": ["VASP then ran HSE06 on three of the defect's structures and on the perfect cell, with the atoms held. Those are the states that were stable in r²SCAN or might become so, and the hybrid hasn't tested any other charge. The valence-band top is the perfect cell's highest level, moved by r²SCAN's step from its k-point to the true top, and the gap of 5.7 eV is HSE06's by our DFT code.", "As the Fermi level rises through the gap, the defect's charge goes from +1 to 0, then −1. (+1/0) lies 0.89 eV above the valence-band top and 4.78 eV below the conduction-band bottom. (0/−1) lies 1.38 eV above the valence-band top and 4.29 eV below the conduction-band bottom.", "Counting from the valence-band top, the study from r²SCAN's energies, in the same gap, has (0/−1) at 2.16 eV. That study's energy at a charge of 0 isn't plain r²SCAN's, whose self-interaction tends to spread a carrier. The trapped hole's energy is taken from its orbital, as calculated in the same structure without that carrier.", "At a charge of −1, its 4 nearest O (at first 1.93 to 2.13 Å away) move about 0.15 Å outwards. At a charge of 0, with one unpaired electron and 80% of the atoms' spin on one O, its 4 nearest O (at first 1.93 to 2.13 Å away) move about 0.1 Å outwards. At a charge of +1, one O atom nearby moves 1.2 Å, and then has 1 O at 1.50 Å.", "At a charge of +1, HSE06 leaves a force of 0.9 eV/Å, net of any in the perfect cell, on an atom, so that state might gain up to some tenths of an eV by relaxing. With self-interaction taken out, the study in r²SCAN traps a hole 2.16 eV from the valence-band top, at a charge of 0. Methods can differ by half an eV or more on such a carrier, even on one structure.", "No starting structure put a second hole into the first one's distortion, so a state with two may lie lower than any here, which would deepen its level or add one.", "In the study in r²SCAN, the last hole at a charge of +1 is bound hardly more deeply, if at all, than one that traps itself in the perfect crystal, which gains 0.90 eV with its self-interaction avoided. So it may belong or pass to the host, and that charge may not be stable. HSE06 often makes so wide a gap too narrow, by a few tenths of an eV or, in the widest, by over 2 eV, so levels may lie further from one edge or both than is given, and one just inside the true gap may be missed.", "The remaining notes are on the crystal's structure and ground state.", "The crystal lies 5 meV per atom above another structure of this formula, one built by analogy with a form of Li₂SnO₃, in space group C2/c."]}, "run_times": {"this_property": ["Our DFT code, r²SCAN single point (12 atoms, 96 k-points): 5 s on 4 vCPUs (Intel Xeon 6975P-C).", "Our DFT code, HSE06 single point with band energies (12 atoms, 48 k-points, bands at 3 k-points): 31 s on 16 vCPUs (AMD EPYC).", "Our DFT code, r²SCAN single point with band energies (12 atoms, 162 k-points, bands at 4 k-points): 13 s on 4 vCPUs (AMD EPYC).", "Our DFT code, r²SCAN DFPT Γ-point phonons, permittivity and Born charges with their ground state (12 atoms, 96 k-points, further k-points of its own for the field's response): 35 s on 4 vCPUs (AMD EPYC 9R45).", "pydefect, finite-size charge corrections, 22 runs: 2 to 3 s each on 4 vCPUs, summing to 53 s.", "Its runs, timed or not, include those on the perfect crystal, and the semilocal search for the defect's structures."]}}